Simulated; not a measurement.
{"formula": "Pb2Ti3O8", "space_group": "C2/m", "property": "point defect", "of": {"defect": "Sm on Pb's site"}, "method": {"name": "r²SCAN+rVV10 supercell at one k-point, searched from several starting structures in PBEsol, corrected for its size, and set against HSE06's band edges, with the 4f electrons of Sm held in the core, as many as Sm³⁺ has", "program": "VASP 6.6.1, with our DFT code for the band edges and the permittivity, and pydefect 0.10.1 for the correction", "known_error": "This sort of defect wasn't checked systematically, but donors' levels deeper than 0.1 eV were 0.4 eV from measured ones on average, and anion vacancies' 0.6 eV; any level at which the 4f shell of Sm gains or loses an electron is missing, and so is any charge that needs one; formation energies were 0.5 eV off for Schottky and Frenkel pairs, nearly all in halides, and a like calculation of neutral oxygen vacancies was 0.8 eV off."}, "notes": ["Charges from +1 to −1 were calculated, in a supercell of 65 atoms whose images lie 9.7 Å apart. There, at one mean-value k-point, away from Γ, VASP relaxed ten defect structures with PBEsol, and then, with r²SCAN+rVV10, the best at each charge that the defect held. A relaxation stops, often at its first step in the second functional, once it is predicted to gain under 4 meV more in the first or 8 meV in the second, and that gain is counted. One that runs out of steps may have up to 50 meV left. The size correction (after Kumagai and Oba) uses a static permittivity of 27 to 83 by axis.", "Only the nearest neighbours are listed, so longer bonds may be left out. In such a compound of Pb and Ti, HSE06's gap may be too wide as well as too narrow, and the levels' depths err with it. The edges' error also passes into the formation energies of charged states, and of those with a shallow or localised carrier.", "The remaining notes are on the crystal's structure and ground state.", "The gap in r²SCAN+rVV10 is typically 20 to 30% too narrow, by our tests."], "caution": "Some of these results are doubtful; see the notes after them.", "values": {"host_band_gap_eV": 2.81, "stable_charges": [1], "further_charges_may_be_stable": true, "transition_levels": [], "formation_energy_with_fermi_level_at_valence_band_top_eV": {"+1": -1.53}, "formation_energy_with_fermi_level_in_mid_gap_eV": -0.12, "growth_for_these_energies": {"favours_the_defect": "most", "chemical_potentials_from_elements_at_0_K_eV": {"Sm": -5.89, "Pb": 0.0}, "in_equilibrium_with": ["the phases into which the crystal would decompose, in its place", "elemental Pb", "solid PbTiO₃ from the Materials Project", "solid PbTi₃O₇ from the Materials Project", "solid Sm₂Ti₂O₇ (structure by analogy)"]}}, "structure": {"cell": {"a": 12.214, "b": 5.999, "c": 5.133, "beta": 109.71}, "sites": [["Pb", "4i", 0.2933, 0, 0.8368], ["Ti", "2a", 0, 0, 0], ["Ti", "4h", 0, 0.2591, 0.5], ["O", "4i", 0.0874, 0, 0.3974], ["O", "4i", 0.4022, 0, 0.5365], ["O", "8j", 0.0905, 0.2273, 0.8908]], "relaxed_in": "r²SCAN+rVV10", "starting_structure": "a calculated one, made by putting other elements into a structure from the Materials Project or the Crystallography Open Database and relaxing it with the learned potential PET-OMat"}, "ground_state": {"method": "r²SCAN+rVV10", "program": "our DFT code", "energy_above_hull_meV_per_atom": 39, "magnetic_order": "none"}, "notes_on_the_results": {"notes": ["Aligned by the mean electrostatic potential, HSE06's valence-band top lies 0.37 eV below r²SCAN+rVV10's, and its conduction-band bottom 0.57 eV above r²SCAN+rVV10's, whose gap is 1.87 eV with the supercell's settings. These values leave out spin–orbit coupling, which narrows the ground state's gap by 0.06 eV. Unless it is said below, a deep level stays put while those edges move, so its depth changes by that edge's shift.", "It isn't known whether the defect can turn negative.", "At a charge of +1, it has 6 O at 2.30 to 2.45 Å, where Pb had 4 O at 2.30 to 2.75 Å. At a charge of 0 the defect has the localised electron. It is shared by two Ti, which close from 2.85 to 2.73 Å and hold 45% and 36% of its orbital.", "These energies put the crystal 39 meV per atom above its competing phases of other formulas, so it is taken as level with them, which narrows the chemical potentials' range or fixes them.", "The following capture's numbers are only for information, and aren't settled, since the energy of one of its two charges isn't. At a charge of 0 the defect can capture a hole from the valence-band top, which frees 2.40 eV. The atoms then move, by 1.4 amu^½ Å in mass-weighted distance, and give 0.73 eV to phonons, so the emission peaks at 1.66 eV. Of that relaxation, 0.29 eV is the correction for the cell's size, mostly for the ions' polarisation beyond it. The motion and its forces are only those within the cell. By the forces that set off that motion, the phonons' mean energy is 68 meV, and so the Huang–Rhys factor is 11. That makes the band 0.53 eV wide at half its height in the cold, and 0.57 eV at 300 K. The two states' parabolas cross 0.94 eV up, which is the classical barrier to capture without light. Any error in HSE06's gap passes into these energies.", "The 4f electrons of Sm are held in the core, so any band edge, level or trapping that they would bring is left out. At a charge of −1 the extra electrons spread widely from each of the search's usual starting structures that settled in PBEsol, whose conduction band lies too low. So four distorted starting structures were relaxed again at a k-point where that band lies 0.18 eV higher. None gave a settled structure with those electrons localised in the gap. A DX centre isn't ruled out.", "An electron traps itself beside it by 0.42 eV, and in the perfect crystal by 0.34 eV, so the defect hardly binds it, and the energy and levels at a charge of 0 aren't counted.", "These numbers aren't settled, and are only for information. With the Fermi level at the valence-band top, the formation energy came out at 0.86 eV at a charge of 0. A localised carrier's energy is from an orbital of the distorted cell without it, and moves with its band edge from r²SCAN to HSE06. Counted from the valence-band top, the runs put the level (+1/0) at 2.40 eV.", "O₂ is taken as no richer than at 1000 K and 1 bar, and all else is at 0 K. With the Fermi level less than 1.53 eV above the valence-band top its energy is below zero, so it would form until it had pushed the Fermi level back."]}, "run_times": {"this_property": ["Our DFT code, r²SCAN single point, 2 runs (13 atoms): 8 s (60 k-points) and 14 s (240 k-points) on 4 vCPUs (Intel Xeon 6975P-C).", "Our DFT code, r²SCAN single point with band energies, 3 runs (13 atoms): from 10 s (60 k-points, bands at 10 k-points) to 32 s (60 k-points, bands at 116 k-points) on 4 vCPUs, summing to 56 s.", "Our DFT code, HSE06 single point (13 atoms, 60 k-points): 39 s on 16 vCPUs (AMD EPYC).", "Our DFT code, r²SCAN DFPT Γ-point phonons, permittivity and Born charges with their ground state (13 atoms, 84 k-points, further k-points of its own for the field's response): 1.9 min on 4 vCPUs (Intel Xeon Platinum 8488C).", "pydefect, finite-size charge corrections, 17 runs: 2 to 3 s each on 4 vCPUs (AMD EPYC), summing to 37 s.", "Its runs, timed or not, include those on the perfect crystal, and any on an element, but not those behind its hull of competing phases."]}}